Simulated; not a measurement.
{"formula": "GdPt", "space_group": "Pnma", "property": "relaxed structure and ground state", "method": {"name": "r²SCANh", "program": "dft", "in_general": "The crystal is relaxed with density functional theory in a plane-wave PAW code, using r²SCANh, a hybrid of r²SCAN with a tenth of exact exchange, with spin. DFT starts from a learned potential's guess (PET-MAD or PET-OMat) where that lies near the starting structure, and from the starting structure too where the guess goes far. A few collinear magnetic orders are tried wherever a moment survives, and the relaxation keeps the starting symmetry unless such an order lowers it. All this is at 0 K, for perfectly ordered crystals, without zero-point energy, spin–orbit coupling, a Hubbard U or long-range dispersion forces. Here r²SCAN relaxes each crystal first and searches its magnetic orders. r²SCANh then relaxes it again on a coarser k-mesh, and its energy is corrected to the usual mesh by the change that r²SCAN shows between the two. That leaves an error of about 2 meV per atom in an insulator, and up to 20 in a metal. Where both functionals give a crystal no moments and a gap of over 0.15 eV, and r²SCAN shows that the coarser mesh displaces its structure, that is corrected in the same way."}, "notes": ["r²SCANh began from r²SCAN's result, and ran on a coarser k-mesh. Its energy is corrected to the usual mesh by the change that r²SCAN shows between the two, which in a metal leaves it uncertain by 5 to 20 meV per atom."], "values": {"volume_Å3_per_atom": 22.59, "density_g_per_cm3": 12.95, "formation_energy_eV_per_atom": -1.299, "band_gap_eV": 0.0, "magnetic_order": "ferromagnetic", "net_spin_moment_μB_per_formula_unit": 7.22, "largest_atomic_spin_moment_μB": 7.08}, "structure": {"cell": {"a": 7.136, "b": 4.53, "c": 5.59}, "sites": [["Gd", "4c", 0.1831, 0.25, 0.1426], ["Pt", "4c", 0.0434, 0.25, 0.655]], "relaxed_in": "r²SCANh", "starting_structure": "a measured one from the Crystallography Open Database", "before_relaxation": {"space_group": "Pnma", "cell": {"a": 7.164, "b": 4.458, "c": 5.574}, "sites": [["Gd", "4c", 0.185, 0.25, 0.144], ["Pt", "4c", 0.04, 0.25, 0.653]]}}, "measured": ["Measured at an unlisted temperature: a = 7.164 Å, b = 4.458 Å and c = 5.574 Å (Acta Crystallographica 14, 946, 1961; COD 2310168). The relaxed volume is 1.5% larger. In the measured cell, the relaxed fractional coordinates put every atom within 0.03 Å of its measured place."], "notes_on_the_results": {"notes": ["Relaxed GdPt: space group Pnma, 8 atoms in the primitive cell, 22.59 Å³ per atom, 12.95 g/cm³", "Neighbours: Gd has 7 Pt at 2.90 to 3.06 Å and 8 Gd (4 at 3.72, 2 at 3.76 and 2 at 3.81 Å). Pt has 7 Gd at 2.90 to 3.06 Å and 2 Pt at 2.92 Å.", "Formation energy: −1.299 eV per atom, from ferromagnetic hcp Gd (space group P6_3/mmc) and fcc Pt (space group Fm-3m, ferromagnetic in the lowest state that our search found in r²SCANh, unlike the real metal).", "Magnetism: undecided, since r²SCANh can't rank its best parallel and opposed orders. The results here are for the one that is ferromagnetic, with a net moment of 7.22 μB per formula unit (μ₀M = 1.862 T). The moments within atomic spheres, whose radii are about 0.4 of each atom's shortest bond and so grow with it, are Gd 7.08, Pt −0.07 μB. r²SCAN searched the magnetic orders from 13 collinear starts, and its best with opposed spins was then relaxed in r²SCANh too. In r²SCANh that lies 2.6 meV per Gd above parallel spins, give or take 40 on these k-meshes, which is too little to rank them. In r²SCAN itself, the best order with opposed spins lies 4.0 meV per Gd above parallel spins.", "r²SCAN had relaxed the crystal to 22.61 Å³ per atom.", "Band gap (r²SCANh): none, so it is a metal."]}, "run_times": {"this_calculation": ["r²SCAN single point, 9 runs (8 atoms, spin-polarised): from 10 s (90 k-points) to 32 s (180 k-points, light settings) on 4 vCPUs (AMD EPYC), summing to 2.6 min.", "r²SCAN single point, 13 runs (spin-polarised): from 10 s (16 atoms, 90 k-points, light settings) to 81 s (16 atoms, 96 k-points, light settings) on 16 vCPUs, summing to 6.5 min.", "r²SCAN relaxation, 3 runs (8 atoms, spin-polarised): from 16 s (200 k-points, 5 steps) to 50 s (480 k-points, 4 steps) on 16 vCPUs (AMD EPYC), summing to 1.7 min.", "r²SCANh single point, 4 runs (8 atoms, 90 k-points, spin-polarised): 2.6 to 5.3 min each on 16 vCPUs, summing to 15 min.", "PBEsol+U single point, 4 runs (8 atoms, 18 k-points, spin-polarised): 5 to 6 s each on 4 vCPUs (AMD EPYC), summing to 22 s.", "PBEsol+U search for the lowest filling of the orbitals, 2 runs (8 atoms, 18 k-points, spin-polarised, light settings): 15 to 19 s each on 4 vCPUs (AMD EPYC).", "r²SCANh relaxation, 2 runs (8 atoms, 90 k-points, spin-polarised): 7.5 min (5 steps) and 12 min (4 steps) on 16 vCPUs.", "Together these used 12 vCPU-hours."]}}